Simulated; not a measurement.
{"formula": "Ca2La2N3", "space_group": "C2/m", "property": "orbital make-up of the electronic states", "method": {"name": "r²SCAN, with Löwdin's projections of the states", "program": "our DFT code", "known_error": "In our tests on 61 crystals, our DFT code and VASP agreed within 0.05 eV on a centre and 1 point on a share nine times in ten, but another choice of orbitals often changes a share by 10 to 60% of itself, and typically moves a centre by 0.1 eV, or by 0.3 for an early metal's d and 0.7 for a metal's p."}, "notes": ["Our DFT code projects the states on free atoms' orbitals, made orthogonal by Löwdin's method, and our own script averages over energy, so counts and shares are approximate.", "A shell's centre is the mean energy of the middle 80% of its filled states, over all its element's atoms, and its marks are the means around their 10% and 90% points. Its count includes its share of the bonds, so a formally empty shell has one too.", "What a shell has below the lowest energy that is counted, as in the 2s bands of N, O and F, is left out, so its count can be short.", "Energies are from the valence-band top, and states are counted down to −12 eV. A shell may have gaps between its marks, so its centre is a mean and needn't be a level. Weight in a distant band can pull a mark far out, and the centre too.", "The shares of the highest filled and the lowest empty state are means over any states that are degenerate with them. Those within 0.3 eV can differ, since a flatter band nearby can outweigh that state.", "The rest of the states lies in shells that aren't named, such as most elements' outer s, or in no orbital, as between the atoms. Most metals' empty p shells aren't projected on, so their neighbours' counts and shares take in part of that weight.", "The empty d shell of Ca is projected on for the shares, and not for the counts.", "The d shells of Ca and La are wide enough to take in part of the neighbours' states, so their weight in the filled states can be too high.", "The f shell of La is empty in the free atom, so its count is mixed in from other states, and its weight in the filled states depends much on the projection.", "The remaining notes are on the crystal's structure and ground state.", "r²SCAN can choose the wrong magnetic order, or give one to a crystal that really has none."], "structure": {"cell": {"a": 12.469, "b": 3.709, "c": 6.281, "beta": 103.13}, "sites": [["Ca", "4i", 0.147, 0, 0.3592], ["La", "4i", 0.3768, 0, 0.1158], ["N", "2a", 0, 0, 0], ["N", "4i", 0.2487, 0, 0.7602]], "relaxed_in": "r²SCAN", "starting_structure": "a calculated one from the Alexandria database"}, "values": {"filled_shells": {"La 5d": {"electrons_per_atom": 1.6, "centre_eV": -2.12, "lower_mark_eV": -3.1, "upper_mark_eV": -0.9}, "La 4f": {"electrons_per_atom": 0.2, "centre_eV": -1.66, "lower_mark_eV": -3.0, "upper_mark_eV": -0.7}, "N 2p": {"electrons_per_atom": 4.3, "centre_eV": -1.9, "lower_mark_eV": -2.8, "upper_mark_eV": -1.1}}, "shares_within_0.3_eV_of_the_valence_band_top_percent": {"Ca 3d": 22, "N 2p": 21, "La 5d": 17, "La 4f": 4, "the rest": 35}, "shares_within_0.3_eV_of_the_conduction_band_bottom_percent": {"La 5d": 47, "Ca 3d": 23, "N 2p": 5, "La 4f": 2, "the rest": 23}, "shares_of_the_highest_filled_state_percent": {"Ca 3d": 24, "N 2p": 23, "La 5d": 15, "La 4f": 5, "the rest": 33}, "shares_of_the_lowest_empty_state_percent": {"La 5d": 70, "Ca 3d": 28, "N 2p": 1, "the rest": 1}}, "ground_state": {"method": "r²SCAN", "program": "our DFT code", "energy_above_hull_meV_per_atom": 18, "magnetic_order": "antiferromagnetic"}, "notes_on_the_results": {"notes": ["The remaining notes are on the crystal's structure and ground state.", "Each spin is spread over several atoms or lies between them. The spin density's absolute value adds up to 0.74 μB per formula unit, and the moments within atomic spheres, without their signs, to 0.07. The state that counts as parallel spins has a net moment of 0.94 μB per formula unit."]}, "run_times": {"this_property": ["Our DFT code, r²SCAN single point with density of states, 4 runs (14 atoms, 5×5×5 k-mesh, 810-point k-mesh for the density of states, spin-polarised): 2.5 to 5.1 min each on 16 vCPUs (Intel Xeon), summing to 14 min.", "Of these, the runs added for the analysis of the shells (methods run: r²SCAN) used 92 vCPU-minutes.", "A calculation may also rest on runs that weren't added for it."]}}